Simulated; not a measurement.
{"formula": "B13C2", "space_group": "R-3m", "property": "pair of antisites", "of": {"defect": "B and C on each other's sites", "charge": 0}, "method": {"name": "r²SCAN supercell, relaxed in a fixed cell", "program": "dft", "known_error": "It wasn't checked against measurement; in seven tests a larger cell changed it by up to 0.34 eV, and may change it by more where the two atoms aren't neighbours or leave their sites."}, "notes": ["Two nearby atoms of unlike elements, from among B and C, were exchanged in a supercell of 105 atoms that repeats every 9.5 Å, and all atoms were relaxed in the fixed cell.", "An element's sites are numbered in the order in which the structure lists them."], "structure": {"cell": {"a": 5.646, "c": 12.092}, "sites": [["B", "3a", 0, 0, 0], ["B", "18h", 0.1054, 0.8946, 0.3869], ["B", "18h", 0.1616, 0.8384, 0.1418], ["C", "6c", 0, 0, 0.1189]], "relaxed_in": "r²SCAN", "starting_structure": "a calculated one from the Materials Project"}, "values": {"energy_to_exchange_two_nearby_atoms_eV": 0.45}, "ground_state": {"method": "r²SCAN", "program": "dft", "energy_above_hull_meV_per_atom": 0, "magnetic_order": "none"}, "notes_on_the_results": {"notes": ["The cheapest pair is B3–C (1.60 Å), whose exchange takes 0.45 eV.", "The mean distance to the atoms that were nearest to each site goes from 1.74 to 1.71 Å with C on B3's site and from 1.56 to 1.71 Å with B on C's site. The distances that shorten by 0.4 Å or more, to under 3.6 Å, are 1 B–B from 2.33 to 1.79 Å, 2 B–B from 2.96 to 1.89 Å, 1 B–B from 2.96 to 2.26 Å, 1 B–B from 2.96 to 2.54 Å, 2 B–B from 3.65 to 2.87 Å, 1 B–B from 4.34 to 3.34 Å and 4 more, which may include new bonds. One B atom moves by 1.2 Å.", "A learned potential (PET-OMat) gave DFT its first guess, and found no other low minimum by pushing the atoms around this pair, leaving aside any in which it goes back. Further pairs were relaxed only with that potential, which puts B2–C (3.40 Å), B2–C (2.99 Å), B2–C (2.96 Å) and B1–C (1.44 Å) higher, though it can misrank them. The relaxation kept any symmetry that the pair has, which may be all that stops its atoms from going back."]}, "run_times": {"this_property": ["The learned potential PET-OMat, relaxations of a supercell with an antisite pair (105 atoms, 5 defect positions): 2.1 min on 16 vCPUs (Intel Xeon).", "r²SCAN relaxation in a fixed cell, 2 runs (105 atoms, 3×3×3 k-mesh): 6.2 min (5 steps) and 11 min (11 steps) on 16 vCPUs (AMD EPYC).", "r²SCAN single point, 2 runs: 12 s (15 atoms, 1,232 k-points) and 4.2 min (105 atoms, 176 k-points) on 16 vCPUs (AMD EPYC).", "r²SCAN single point (15 atoms, 189 k-points): 16 s on 4 vCPUs (AMD EPYC).", "Together these used 6.5 vCPU-hours.", "Its runs, timed or not, include those on the perfect crystal."]}}